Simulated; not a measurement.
{"formula": "RaCaGdBiO6", "space_group": "C2/c", "property": "electric field gradients and quadrupole couplings", "method": {"name": "r²SCAN", "program": "dft", "known_error": "In our tests on 74 crystals, none a known magnet or with a U, 83 quadrupole couplings lay typically 10% from the measured ones, but small ones can be far off, and in four salts with nearly degenerate d orbitals Fe's Mössbauer splittings were mostly 1.6 to 3 times too large."}, "notes": ["The gradients are for atoms at rest. Vzz is the tensor's principal value of largest size. A coupling is the size of eQVzz/h, for the isotope's tabulated quadrupole moment Q (Stone, IAEA, INDC(NDS)-0833, 2021, and for Bi arXiv:2503.19488). A site's number counts its element's sites in the structure's order. The gradients are calculated with harder PAW data than usual, which can change the gradients at elements other than Bi by about a tenth.", "Spin–orbit coupling is left out, which can move the gradients at and beside Gd and Bi. In our tests it moved some heavy elements' by next to nothing, and Bi's in Bi₂Se₃ by over half.", "The gradient at Gd is less sure than the known error says: in our tests on three metals, Gd's was 0.4 to 1.6 times the measured one.", "The gradients are those of the magnetic state, whose order, uneven filling of the orbitals or slight distortion can give a site a gradient or an asymmetry that the structure's symmetry forbids. Where it makes a site's atoms differ, the largest is given. An NQR line leaves out the hyperfine field of that order, which would split it.", "The remaining notes are on the crystal's structure and ground state.", "Nearly all the compounds of Ra from which the hull is built are copies of like elements' compounds, so a missing competing phase is likelier than usual.", "The gap in r²SCAN is typically 20 to 30% too narrow, by our tests.", "r²SCAN can choose the wrong magnetic order, or give one to a crystal that really has none."], "caution": "Some of these results are doubtful; see the notes after them.", "structure": {"cell": {"a": 8.531, "b": 8.494, "c": 8.603, "beta": 90.05}, "sites": [["Ra", "4e", 0, 0.5125, 0.25], ["Ca", "4e", 0, 0.0167, 0.25], ["Gd", "4c", 0.25, 0.25, 0], ["Bi", "4d", 0.25, 0.25, 0.5], ["O", "8f", 0.0116, 0.1972, 0.5575], ["O", "8f", 0.1915, 0.2242, 0.2602], ["O", "8f", 0.2077, 0.4912, 0.4979]], "relaxed_in": "r²SCAN", "starting_structure": "a guess, made by putting other elements into another crystal's structure, with its cell estimated from like compounds, by learned potentials and a fit to DFT's volumes"}, "values": {"sites": {"Ra": {"Vzz_1e21_V_per_m2": 14.5, "asymmetry": 0.81}, "Ca": {"Vzz_1e21_V_per_m2": -4.32, "asymmetry": 0.24, "isotope": "43Ca", "quadrupole_coupling_size_MHz": 4.26, "highest_NQR_line_MHz": 0.908}, "Gd": {"Vzz_1e21_V_per_m2": -10.0, "asymmetry": 0.19, "isotope": "155Gd", "quadrupole_coupling_size_MHz": 307, "highest_NQR_line_MHz": 155}, "Bi": {"Vzz_1e21_V_per_m2": -10.8, "asymmetry": 0.15, "Vzz_axis": "at 13° to its shortest bond (to O)", "isotope": "209Bi", "quadrupole_coupling_size_MHz": 110, "highest_NQR_line_MHz": 18.4}, "O1": {"Vzz_1e21_V_per_m2": 8.78, "asymmetry": 0.06, "isotope": "17O", "quadrupole_coupling_size_MHz": 5.43, "highest_NQR_line_MHz": 1.63}, "O2": {"Vzz_1e21_V_per_m2": 8.44, "asymmetry": 0.1, "isotope": "17O", "quadrupole_coupling_size_MHz": 5.22, "highest_NQR_line_MHz": 1.56}, "O3": {"Vzz_1e21_V_per_m2": 9.18, "asymmetry": 0.01, "isotope": "17O", "quadrupole_coupling_size_MHz": 5.69, "highest_NQR_line_MHz": 1.71}}}, "ground_state": {"method": "r²SCAN", "program": "dft", "energy_above_hull_meV_per_atom": 64, "magnetic_order": "antiferromagnetic", "kind_of_order_is_decided_in_this_method": false}, "notes_on_the_results": {"notes": ["By Löwdin's projections, Bi's p orbital along the axis of Vzz holds 0.57 electrons, and the two across it 0.57 each on average. These counts move charge from anions to cations, so they compare only between sites with like neighbours, and to about 0.03 electron. In our tests an imbalance of under 0.2 electron followed the gradient poorly.", "Where the asymmetry is near 1, Vzz's sign and axis say little.", "The remaining notes are on the crystal's structure and ground state.", "The crystal's relaxation began in space group P-1 with 20 atoms in the primitive cell, and ended within 0.03 Å of the higher symmetry of space group C2/c.", "Another structure of this formula, one built by analogy with a form of BaCaGdBiO₆, in space group P222, lies 10 meV per atom below the crystal.", "The magnetic order is undecided, since the lowest states are too close to rank with confidence.", "The gap depends on the order: in r²SCAN and on the same k-points, another state, with a net moment of 7.0 μB per formula unit, has a gap that is 0.12 eV narrower."]}, "run_times": {"this_property": ["r²SCAN single point with electric field gradients (20 atoms, 108 k-points, spin-polarised, 800 eV cutoff): 2.6 min on 16 vCPUs (Intel Xeon).", "r²SCAN single point (20 atoms, 108 k-points, spin-polarised): 72 s on 16 vCPUs (Intel Xeon).", "Together these used 61 vCPU-minutes."]}}